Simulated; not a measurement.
{"formula": "Hf2ZrNbN", "space_group": "P4/mmm", "property": "plasma frequency and Fermi velocity", "method": {"name": "r²SCAN", "program": "The DFT code and BoltzTraP2 26.3.1", "known_error": "In our tests on 28 metals, its plasma frequencies missed the measured ones by 13% in the median and were mostly too high, most of all in the magnets Fe and FeSn, at 1.7 and 2.6 times the measured."}, "notes": ["BoltzTraP2 interpolated the bands from 224 irreducible k-points. The sums over the Fermi surface are at 300 K, without spin–orbit coupling. The plasma frequency is Drude's, unscreened. All electrons are taken to have one mean free path λ, which isn't calculated. Correlations that make electrons heavier are left out."], "structure": {"cell": {"a": 4.425, "c": 4.541}, "sites": [["Hf", "2e", 0, 0.5, 0.5], ["Zr", "1a", 0, 0, 0], ["Nb", "1c", 0.5, 0.5, 0], ["N", "1b", 0, 0, 0.5]], "relaxed_in": "r²SCAN", "starting_structure": "a calculated one from the Alexandria database"}, "values": {"plasma_frequency_eV": 4.62, "rms_fermi_velocity_1e5_m_per_s": 5.19, "resistivity_times_mean_free_path_1e-16_ohm_m2": 12.0, "lowest_plasma_frequency_eV": 4.48, "highest_plasma_frequency_eV": 4.69, "resistivity_times_mean_free_path_along_best_axis_1e-16_ohm_m2": 11.8, "resistivity_times_mean_free_path_along_worst_axis_1e-16_ohm_m2": 12.6}, "ground_state": {"method": "r²SCAN", "program": "dft", "energy_above_hull_meV_per_atom": 72, "magnetic_order": "none"}, "notes_on_the_results": {"notes": ["The plasma frequency is 4.69 eV in the ab plane and 4.48 along c, with a root mean square of 4.62. On their own k-mesh, these sums have 0.54 states per eV and atom at the Fermi level.", "The resistivity times λ is 11.8 × 10⁻¹⁶ Ω m² in the ab plane and 12.6 along c, with a harmonic mean of 12.0."]}, "run_times": {"this_property": ["r²SCAN single point with band energies, 3 runs (5 atoms, 490 k-points): from 11 s (bands at 90 k-points) to 17 s (bands at 320 k-points) on 4 vCPUs, summing to 41 s.", "BoltzTraP2, band interpolation and Boltzmann transport, 2 runs (5 atoms, 5 bands): 5 s (90 irreducible k-points) and 6 s (224 irreducible k-points) on 4 vCPUs (AMD EPYC).", "Together these used 3.5 vCPU-minutes."]}}